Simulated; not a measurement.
{"formula": "BaAu2P4", "space_group": "Fddd", "property": "point defect", "of": {"defect": "O on P's site"}, "method": {"name": "r²SCAN supercell at one k-point, searched from several starting structures in PBEsol, corrected for its size, and set against HSE06's band edges", "program": "VASP 6.6.1, with our DFT code for the band edges and the permittivity, and pydefect 0.10.1 for the correction", "known_error": "Twenty donors' levels were 0.15 eV from measured ones on average, but the seven deeper than 0.1 eV were 0.4 off and the worst 1.4; formation energies were 0.5 eV off for Schottky and Frenkel pairs, nearly all in halides, and a like calculation of neutral oxygen vacancies was 0.8 eV off."}, "notes": ["Charges from +1 to −1 were calculated, in a supercell of 56 atoms whose images lie 11.1 Å apart. There, at one mean-value k-point, away from Γ, VASP relaxed nine defect structures with PBEsol, and then, with r²SCAN, the best at each charge that the defect held. A relaxation stops, often at its first step in the second functional, once it is predicted to gain under 4 meV more in the first or 8 meV in the second, and that gain is counted. One that runs out of steps may have up to 50 meV left. The size correction (after Kumagai and Oba) uses a static permittivity of 14 to 24 by axis.", "O₂ is taken as no richer than at 1000 K and 1 bar, and all else is at 0 K.", "Only the nearest neighbours are listed, so longer bonds may be left out."], "caution": "The crystal's structure or ground state is in some doubt; see the notes after the results.", "values": {"host_band_gap_eV": 0.69, "stable_charges": [1, -1], "transition_levels": [{"charges": "+1/-1", "above_valence_band_eV": 0.44, "below_conduction_band_eV": 0.24}], "formation_energy_with_fermi_level_at_valence_band_top_eV": {"+1": 2.7, "0": 3.28, "-1": 3.58}, "formation_energy_with_fermi_level_in_mid_gap_eV": 3.04, "growth_for_these_energies": {"favours_the_defect": "most", "chemical_potentials_from_elements_at_0_K_eV": {"O": -3.97, "P": -0.3}, "in_equilibrium_with": ["solid Ba₂Au₁₇ from Alexandria", "solid AuP from Alexandria", "solid Ba₃(PO₄)₂ from the Materials Project"]}, "capture_of_a_carrier": {"charge_before": 0, "captures": "electron", "zero_phonon_line_eV": 0.38, "relaxation_energy_eV": 0.58, "mean_phonon_energy_meV": 7, "huang_rhys_factor": 88.2, "classical_barrier_to_nonradiative_capture_eV": 0.02, "emission_peak_if_radiative_eV": null, "emission_width_at_300_K_eV": null}}, "structure": {"origin_choice": 2, "cell": {"a": 6.456, "b": 9.061, "c": 22.313}, "sites": [["Ba", "8a", 0.125, 0.125, 0.125], ["Au", "16g", 0.125, 0.125, 0.2892], ["P", "32h", 0.0638, 0.0116, 0.546]], "relaxed_in": "r²SCAN", "starting_structure": "a measured one from the Crystallography Open Database"}, "ground_state": {"method": "r²SCAN", "program": "our DFT code", "energy_above_hull_meV_per_atom": 0, "magnetic_order": "none"}, "notes_on_the_results": {"notes": ["Aligned by the mean electrostatic potential, HSE06's valence-band top lies 0.24 eV below r²SCAN's, and its conduction-band bottom 0.01 eV below r²SCAN's, whose gap is 0.46 eV with the supercell's settings. These values leave out spin–orbit coupling, which widens the ground state's gap by 0.05 eV. Unless it is said below, a deep level stays put while those edges move, so its depth changes by that edge's shift.", "The level (+1/−1) takes more than one electron at once (negative U), and there the charge 0 lies 0.14 eV higher.", "At a charge of +1, it has 2 P at 1.73 to 1.79 Å and 1 Au at 2.27 Å, where P had 2 P at 2.21 Å and 1 Au at 2.36 Å, and lies 0.6 Å off the site. At a charge of −1, it has 1 P at 1.64 Å and 1 Au at 2.12 Å, where P had 2 P at 2.21 Å and 1 Au at 2.36 Å (of which 1 P is now 3.12 Å away), and lies 0.6 Å off the site, and one Ba atom has moved 1.1 Å towards the defect's site.", "At a charge of 0 the defect can capture an electron from the conduction-band bottom, which frees 0.38 eV. The atoms then move, by 23.0 amu^½ Å in mass-weighted distance, and give 0.58 eV to phonons, which is more than that, so it gives off no light. Of that relaxation, 0.03 eV is the correction for the cell's size, mostly for the ions' polarisation beyond it. The motion and its forces are only those within the cell. By the forces that set off that motion, the phonons' mean energy is 7 meV, and so the Huang–Rhys factor is 88. The two states' parabolas cross 0.02 eV up, which is the classical barrier to capture without light. Any error in HSE06's gap passes into these energies. This capture is at the level (0/−1), 0.30 eV above the valence-band top and 0.38 eV below the conduction-band bottom. That isn't among the levels above, since the state at a charge of 0 misses being stable by 0.14 eV where it comes nearest. In that state, with one unpaired electron and 47% of the atoms' spin on three Au, four P and one O, it has 2 P at 1.73 to 1.79 Å and 1 Au at 2.30 Å, where P had 2 P at 2.21 Å and 1 Au at 2.36 Å, and lies 0.6 Å off the site. Stiff modes rule the phonons' mean energy, so the Huang–Rhys factor is a lower bound. In our tests in GaN, this method's emission peaks were 0.15 to 0.9 eV too low.", "The remaining notes are on the crystal's structure and ground state.", "In r²SCAN, a gap as narrow as this crystal's is often half the real one, or less."]}, "run_times": {"this_property": ["Our DFT code, r²SCAN single point (14 atoms, 32 k-points): 8 s on 4 vCPUs (AMD EPYC).", "Our DFT code, HSE06 single point with band energies (14 atoms, 63 k-points, bands at 5 k-points): 3.9 min on 16 vCPUs (AMD EPYC).", "Our DFT code, r²SCAN single point with band energies (14 atoms, 72 k-points, bands at 4 k-points): 14 s on 4 vCPUs (AMD EPYC).", "Our DFT code, r²SCAN DFPT Γ-point phonons, permittivity and Born charges with their ground state (14 atoms, 96 k-points, 280-point k-mesh for the density and further k-points of its own for the field's response): 2.0 min on 16 vCPUs (AMD EPYC).", "Our DFT code, r²SCAN DFPT Γ-point phonons with their ground state (14 atoms, 297 k-points): 1.8 min on 16 vCPUs (AMD EPYC).", "pydefect, finite-size charge corrections, 10 runs: 2 to 3 s each on 4 vCPUs (AMD EPYC), summing to 24 s.", "Its runs, timed or not, include those on the perfect crystal, and any on an element, but not those behind its hull of competing phases."]}}